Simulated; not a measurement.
{"material": "Ta in Ag", "family": "solutes and stacking faults in silver and gold", "design": {"metal": "Ag", "solute": "Ta"}, "subject": "A solute's effect on the intrinsic stacking fault of an fcc metal", "method": "The DFT code: r²SCAN with PAW at 420 eV and Gaussian smearing of 0.2 eV, extrapolated to none. Periodic stacks of six close-packed layers of four atoms, with and without an intrinsic fault, have their atoms relaxed in a fixed cell, on a mesh of 15×15×5 k-points, or 17×17×6 in Cu. A solute's volume comes from the stress in a cube of 108 atoms, which the learned potential PET-OMat relaxes first. It has 6×6×6 k-points, or 3×3×3 where a solute off centre leaves too little symmetry, which moved three solutes' volumes by 0.3 to 0.8 Å³. Solutes from Ti to Co, Nb to Ru and Ta to Os are given a starting spin. If PET-OMat finds that a rattle lowers any stack with the solute, all four start from its rattled minima. Those stacks, and the ones with spin in Ag or Au, have 11×11×4 k-points, or 13×13×5 in Cu.", "check_against_measurements": {"summary": "Six pure metals' faults were compared with the medians of electron microscopy's values (among them Cockayne 1971, Stobbs 1971, Jenkins 1972, Carter 1977, Mills 1989 and Balk 2001), and the ratio between two of them was about 30% off. Five solutes' slopes were 1.6 mJ/m² off for each at.%, against 2.7 for predicting no change: Sn in Ag (Ruff 1967), and in Cu, where ours were all steeper, Al (Carter 1977 and others), Mn (Phil. Mag. A 56, 161, 1987), Zn (Howie 1961) and Ge (J. Phys. Soc. Japan 18 Suppl. II, 118, 1963), the last two being single alloys of 8 to 10 at.% that we set against other studies' pure Cu. A sixth, Mg in Al (Kritzinger 1967), whose measured change is within its own error, was missed by 36. Those slopes took the pure metal as the zero. After tests in thicker stacks the third layer replaced it, and the same five are then 0.95 mJ/m² off, which is no fresh test. Differences between solutes were tested only within Cu, while nothing checks a solute in Au or the added volume.", "properties": {"slope of the stacking-fault energy": {"bar": "missed, with an error of 1.6 mJ/m² on five solutes in Cu and Ag, which is just at the bar and beats the 2.7 of predicting no change, though counting an imprecise measurement in Al would make both about 15, and the slope's zero has since been changed", "least_change_taken_as_resolved": "2.4 mJ/m² per at.%"}}}, "limits": "All is at 0 K. The solute takes the place of a metal atom and lies at random, so it doesn't gather at the fault, and whether it would dissolve or precipitate isn't tested. Each solute has six images of itself two bond lengths away in its layer, with their spins parallel. The third layer is the slope's zero, which leaves out whatever the solute does from afar, as by swelling the lattice. For six solutes in Cu, five of them picked since their third layer lay far from the pure metal's value, stacks of twelve layers gave slopes within 1.0 mJ/m² of these with their own farthest layer as the zero, and within 2.6 with the pure metal as the zero. All four slopes that were checked in Cu were 0.4 to 1.2 mJ/m² too negative, so the sign of a slope smaller than that is unsure. A solute with spin starts from one state in each cell, and no lower one is sought. In the DFT code, another start lowered the unrelaxed stack with the solute beside the fault by 0.04 to 0.06 eV for Ti in Ag, by 0.02 for V in Au, and by under 0.01 for six other pairs. There 0.01 eV is 0.4 mJ/m² in the slope, so the sign of Ti's in Ag is unsure.", "values": [{"property": "volume that one dissolved atom adds", "value": 0.152, "unit": "Å³"}, {"property": "stacking-fault energy of the pure metal", "value": 18.212, "unit": "mJ/m²"}, {"property": "slope of the stacking-fault energy", "value": 0.655, "unit": "mJ/m² per at.%"}], "report": "Ag is fcc here, with a = 4.105 Å and a bulk modulus of 102 GPa.\nIn the grain, Ta (in place of one Ag, 12 neighbours at 2.88 Å and the next at 4.11) changes the volume by +0.15 Å³, or +1% of one Ag atom's. The learned potential PET-OMat relaxed that cell, and r²SCAN's forces on it were too small to ask for a further step.\nAt 0 K, the intrinsic stacking fault of pure Ag costs 18.2 mJ/m². With Ta as a quarter of the first, second or third layer from the fault, it costs 18.9, 19.3 or 15.0. In so thin a stack the solute's images can shift all three alike, so the third is taken as the zero. A random solution has the first two's differences from it on both sides of the fault, so each at.% changes the fault's energy by +0.65 mJ/m².\nTa started with a spin, and keeps 1.2 µB with no fault, and 1.1, 1.1 and 1.1 µB with one.", "cells": [{"cell": "clean grain", "dft_version": "0.2.0", "k_mesh": [6, 6, 6], "energy_eV": -821225.5032094361, "stress_GPa": [[0.0319, -0.0, 0.0], [-0.0, 0.0319, -0.0], [0.0, -0.0, 0.0319]], "total_site_moment_bohr_magnetons": 0.0, "start_made_by": "the ideal lattice", "start_angstrom": {"symbols": ["Ag", "Ag", "Ag", "Ag", "Ag", "Ag", "Ag", "Ag", "Ag", "Ag", "Ag", "Ag", "Ag", "Ag", "Ag", "Ag", "Ag", "Ag", "Ag", "Ag", "Ag", "Ag", "Ag", "Ag", "Ag", "Ag", "Ag", "Ag", "Ag", "Ag", "Ag", "Ag", "Ag", "Ag", "Ag", "Ag", "Ag", "Ag", "Ag", "Ag", "Ag", "Ag", "Ag", "Ag", "Ag", "Ag", "Ag", "Ag", "Ag", "Ag", "Ag", "Ag", "Ag", "Ag", "Ag", "Ag", "Ag", "Ag", "Ag", "Ag", "Ag", "Ag", "Ag", "Ag", "Ag", "Ag", "Ag", "Ag", "Ag", "Ag", "Ag", "Ag", "Ag", "Ag", "Ag", "Ag", "Ag", "Ag", "Ag", "Ag", "Ag", "Ag", "Ag", "Ag", "Ag", "Ag", "Ag", "Ag", "Ag", "Ag", "Ag", "Ag", "Ag", "Ag", "Ag", "Ag", "Ag", "Ag", "Ag", "Ag", "Ag", "Ag", "Ag", "Ag", "Ag", "Ag", "Ag", "Ag"], "cell": [[12.3144, 0.0, 0.0], [0.0, 12.3144, 0.0], [0.0, 0.0, 12.3144]], "positions": [[0.0, 0.0, 0.0], [0.0, 2.0524, 2.0524], [2.0524, 0.0, 2.0524], [2.0524, 2.0524, 0.0], [0.0, 0.0, 4.1048], [0.0, 2.0524, 6.1572], [2.0524, 0.0, 6.1572], [2.0524, 2.0524, 4.1048], [0.0, 0.0, 8.2096], [0.0, 2.0524, 10.262], [2.0524, 0.0, 10.262], [2.0524, 2.0524, 8.2096], [0.0, 4.1048, 0.0], [0.0, 6.1572, 2.0524], [2.0524, 4.1048, 2.0524], [2.0524, 6.1572, 0.0], [0.0, 4.1048, 4.1048], [0.0, 6.1572, 6.1572], [2.0524, 4.1048, 6.1572], [2.0524, 6.1572, 4.1048], [0.0, 4.1048, 8.2096], [0.0, 6.1572, 10.262], [2.0524, 4.1048, 10.262], [2.0524, 6.1572, 8.2096], [0.0, 8.2096, 0.0], [0.0, 10.262, 2.0524], [2.0524, 8.2096, 2.0524], [2.0524, 10.262, 0.0], [0.0, 8.2096, 4.1048], [0.0, 10.262, 6.1572], [2.0524, 8.2096, 6.1572], [2.0524, 10.262, 4.1048], [0.0, 8.2096, 8.2096], [0.0, 10.262, 10.262], [2.0524, 8.2096, 10.262], [2.0524, 10.262, 8.2096], [4.1048, 0.0, 0.0], [4.1048, 2.0524, 2.0524], [6.1572, 0.0, 2.0524], [6.1572, 2.0524, 0.0], [4.1048, 0.0, 4.1048], [4.1048, 2.0524, 6.1572], [6.1572, 0.0, 6.1572], [6.1572, 2.0524, 4.1048], [4.1048, 0.0, 8.2096], [4.1048, 2.0524, 10.262], [6.1572, 0.0, 10.262], [6.1572, 2.0524, 8.2096], [4.1048, 4.1048, 0.0], [4.1048, 6.1572, 2.0524], [6.1572, 4.1048, 2.0524], [6.1572, 6.1572, 0.0], [4.1048, 4.1048, 4.1048], [4.1048, 6.1572, 6.1572], [6.1572, 4.1048, 6.1572], [6.1572, 6.1572, 4.1048], [4.1048, 4.1048, 8.2096], [4.1048, 6.1572, 10.262], [6.1572, 4.1048, 10.262], [6.1572, 6.1572, 8.2096], [4.1048, 8.2096, 0.0], [4.1048, 10.262, 2.0524], [6.1572, 8.2096, 2.0524], [6.1572, 10.262, 0.0], [4.1048, 8.2096, 4.1048], [4.1048, 10.262, 6.1572], [6.1572, 8.2096, 6.1572], [6.1572, 10.262, 4.1048], [4.1048, 8.2096, 8.2096], [4.1048, 10.262, 10.262], [6.1572, 8.2096, 10.262], [6.1572, 10.262, 8.2096], [8.2096, 0.0, 0.0], [8.2096, 2.0524, 2.0524], [10.262, 0.0, 2.0524], [10.262, 2.0524, 0.0], [8.2096, 0.0, 4.1048], [8.2096, 2.0524, 6.1572], [10.262, 0.0, 6.1572], [10.262, 2.0524, 4.1048], [8.2096, 0.0, 8.2096], [8.2096, 2.0524, 10.262], [10.262, 0.0, 10.262], [10.262, 2.0524, 8.2096], [8.2096, 4.1048, 0.0], [8.2096, 6.1572, 2.0524], [10.262, 4.1048, 2.0524], [10.262, 6.1572, 0.0], [8.2096, 4.1048, 4.1048], [8.2096, 6.1572, 6.1572], [10.262, 4.1048, 6.1572], [10.262, 6.1572, 4.1048], [8.2096, 4.1048, 8.2096], [8.2096, 6.1572, 10.262], [10.262, 4.1048, 10.262], [10.262, 6.1572, 8.2096], [8.2096, 8.2096, 0.0], [8.2096, 10.262, 2.0524], [10.262, 8.2096, 2.0524], [10.262, 10.262, 0.0], [8.2096, 8.2096, 4.1048], [8.2096, 10.262, 6.1572], [10.262, 8.2096, 6.1572], [10.262, 10.262, 4.1048], [8.2096, 8.2096, 8.2096], [8.2096, 10.262, 10.262], [10.262, 8.2096, 10.262], [10.262, 10.262, 8.2096]]}, "relaxed_by_dft_angstrom": {"symbols": ["Ag", "Ag", "Ag", "Ag", "Ag", "Ag", "Ag", "Ag", "Ag", "Ag", "Ag", "Ag", "Ag", "Ag", "Ag", "Ag", "Ag", "Ag", "Ag", "Ag", "Ag", "Ag", "Ag", "Ag", "Ag", "Ag", "Ag", "Ag", "Ag", "Ag", "Ag", "Ag", "Ag", "Ag", "Ag", "Ag", "Ag", "Ag", "Ag", "Ag", "Ag", "Ag", "Ag", "Ag", "Ag", "Ag", "Ag", "Ag", "Ag", "Ag", "Ag", "Ag", "Ag", "Ag", "Ag", "Ag", "Ag", "Ag", "Ag", "Ag", "Ag", "Ag", "Ag", "Ag", "Ag", "Ag", "Ag", "Ag", "Ag", "Ag", "Ag", "Ag", "Ag", "Ag", "Ag", "Ag", "Ag", "Ag", "Ag", "Ag", "Ag", "Ag", "Ag", "Ag", "Ag", "Ag", "Ag", "Ag", "Ag", "Ag", "Ag", "Ag", "Ag", "Ag", "Ag", "Ag", "Ag", "Ag", "Ag", "Ag", "Ag", "Ag", "Ag", "Ag", "Ag", "Ag", "Ag", "Ag"], "cell": [[12.3144, 0.0, 0.0], [0.0, 12.3144, 0.0], [0.0, 0.0, 12.3144]], "positions": [[0.0, 0.0, 0.0], [0.0, 2.0524, 2.0524], [2.0524, 0.0, 2.0524], [2.0524, 2.0524, 0.0], [0.0, 0.0, 4.1048], [0.0, 2.0524, 6.1572], [2.0524, 0.0, 6.1572], [2.0524, 2.0524, 4.1048], [0.0, 0.0, 8.2096], [0.0, 2.0524, 10.262], [2.0524, 0.0, 10.262], [2.0524, 2.0524, 8.2096], [0.0, 4.1048, 0.0], [0.0, 6.1572, 2.0524], [2.0524, 4.1048, 2.0524], [2.0524, 6.1572, 0.0], [0.0, 4.1048, 4.1048], [0.0, 6.1572, 6.1572], [2.0524, 4.1048, 6.1572], [2.0524, 6.1572, 4.1048], [0.0, 4.1048, 8.2096], [0.0, 6.1572, 10.262], [2.0524, 4.1048, 10.262], [2.0524, 6.1572, 8.2096], [0.0, 8.2096, 0.0], [0.0, 10.262, 2.0524], [2.0524, 8.2096, 2.0524], [2.0524, 10.262, 0.0], [0.0, 8.2096, 4.1048], [0.0, 10.262, 6.1572], [2.0524, 8.2096, 6.1572], [2.0524, 10.262, 4.1048], [0.0, 8.2096, 8.2096], [0.0, 10.262, 10.262], [2.0524, 8.2096, 10.262], [2.0524, 10.262, 8.2096], [4.1048, 0.0, 0.0], [4.1048, 2.0524, 2.0524], [6.1572, 0.0, 2.0524], [6.1572, 2.0524, 0.0], [4.1048, 0.0, 4.1048], [4.1048, 2.0524, 6.1572], [6.1572, 0.0, 6.1572], [6.1572, 2.0524, 4.1048], [4.1048, 0.0, 8.2096], [4.1048, 2.0524, 10.262], [6.1572, 0.0, 10.262], [6.1572, 2.0524, 8.2096], [4.1048, 4.1048, 0.0], [4.1048, 6.1572, 2.0524], [6.1572, 4.1048, 2.0524], [6.1572, 6.1572, 0.0], [4.1048, 4.1048, 4.1048], [4.1048, 6.1572, 6.1572], [6.1572, 4.1048, 6.1572], [6.1572, 6.1572, 4.1048], [4.1048, 4.1048, 8.2096], [4.1048, 6.1572, 10.262], [6.1572, 4.1048, 10.262], [6.1572, 6.1572, 8.2096], [4.1048, 8.2096, 0.0], [4.1048, 10.262, 2.0524], [6.1572, 8.2096, 2.0524], [6.1572, 10.262, 0.0], [4.1048, 8.2096, 4.1048], [4.1048, 10.262, 6.1572], [6.1572, 8.2096, 6.1572], [6.1572, 10.262, 4.1048], [4.1048, 8.2096, 8.2096], [4.1048, 10.262, 10.262], [6.1572, 8.2096, 10.262], [6.1572, 10.262, 8.2096], [8.2096, 0.0, 0.0], [8.2096, 2.0524, 2.0524], [10.262, 0.0, 2.0524], [10.262, 2.0524, 0.0], [8.2096, 0.0, 4.1048], [8.2096, 2.0524, 6.1572], [10.262, 0.0, 6.1572], [10.262, 2.0524, 4.1048], [8.2096, 0.0, 8.2096], [8.2096, 2.0524, 10.262], [10.262, 0.0, 10.262], [10.262, 2.0524, 8.2096], [8.2096, 4.1048, 0.0], [8.2096, 6.1572, 2.0524], [10.262, 4.1048, 2.0524], [10.262, 6.1572, 0.0], [8.2096, 4.1048, 4.1048], [8.2096, 6.1572, 6.1572], [10.262, 4.1048, 6.1572], [10.262, 6.1572, 4.1048], [8.2096, 4.1048, 8.2096], [8.2096, 6.1572, 10.262], [10.262, 4.1048, 10.262], [10.262, 6.1572, 8.2096], [8.2096, 8.2096, 0.0], [8.2096, 10.262, 2.0524], [10.262, 8.2096, 2.0524], [10.262, 10.262, 0.0], [8.2096, 8.2096, 4.1048], [8.2096, 10.262, 6.1572], [10.262, 8.2096, 6.1572], [10.262, 10.262, 4.1048], [8.2096, 8.2096, 8.2096], [8.2096, 10.262, 10.262], [10.262, 8.2096, 10.262], [10.262, 10.262, 8.2096]]}}, {"cell": "grain with one Ta", "site": "in place of one Ag, 12 neighbours at 2.88 Å and the next at 4.11", "energy_from_the_grain_eV": 0.0, "dft_version": "0.2.0", "k_mesh": [6, 6, 6], "energy_eV": -823563.5125229526, "stress_GPa": [[0.0236, 0.0, -0.0], [0.0, 0.0236, -0.0], [-0.0, -0.0, 0.0236]], "total_site_moment_bohr_magnetons": 0.0, "start_made_by": "relaxation in the learned potential PET-OMat", "start_angstrom": {"symbols": ["Ta", "Ag", "Ag", "Ag", "Ag", "Ag", "Ag", "Ag", "Ag", "Ag", "Ag", "Ag", "Ag", "Ag", "Ag", "Ag", "Ag", "Ag", "Ag", "Ag", "Ag", "Ag", "Ag", "Ag", "Ag", "Ag", "Ag", "Ag", "Ag", "Ag", "Ag", "Ag", "Ag", "Ag", "Ag", "Ag", "Ag", "Ag", "Ag", "Ag", "Ag", "Ag", "Ag", "Ag", "Ag", "Ag", "Ag", "Ag", "Ag", "Ag", "Ag", "Ag", "Ag", "Ag", "Ag", "Ag", "Ag", "Ag", "Ag", "Ag", "Ag", "Ag", "Ag", "Ag", "Ag", "Ag", "Ag", "Ag", "Ag", "Ag", "Ag", "Ag", "Ag", "Ag", "Ag", "Ag", "Ag", "Ag", "Ag", "Ag", "Ag", "Ag", "Ag", "Ag", "Ag", "Ag", "Ag", "Ag", "Ag", "Ag", "Ag", "Ag", "Ag", "Ag", "Ag", "Ag", "Ag", "Ag", "Ag", "Ag", "Ag", "Ag", "Ag", "Ag", "Ag", "Ag", "Ag", "Ag"], "cell": [[12.3144, 0.0, 0.0], [0.0, 12.3144, 0.0], [0.0, 0.0, 12.3144]], "positions": [[0.001141, 0.002503, 0.005775], [0.001141, 2.04132, 2.044592], [2.039959, 0.002503, 2.044592], [2.039959, 2.04132, 0.005775], [0.001141, 0.002503, 4.120691], [0.001141, 2.055692, 6.162975], [2.05433, 0.002503, 6.162975], [2.052868, 2.05423, 4.110388], [0.001141, 0.002503, 8.20526], [0.001141, 2.04132, 10.281358], [2.039959, 0.002503, 10.281358], [2.052868, 2.05423, 8.215562], [0.001141, 4.117419, 0.005775], [0.001141, 6.159703, 2.058964], [2.052868, 4.107116, 2.057502], [2.05433, 6.159703, 0.005775], [0.001141, 4.106719, 4.109991], [0.001141, 6.159703, 6.162975], [2.052951, 4.106523, 6.162975], [2.052951, 6.159703, 4.109795], [0.001141, 4.106719, 8.215959], [0.001141, 6.159703, 10.266987], [2.052868, 4.107116, 10.268448], [2.052951, 6.159703, 8.216155], [0.001141, 8.201988, 0.005775], [0.001141, 10.278086, 2.044592], [2.052868, 8.21229, 2.057502], [2.039959, 10.278086, 0.005775], [0.001141, 8.212687, 4.109991], [0.001141, 10.263715, 6.162975], [2.052951, 8.212883, 6.162975], [2.052868, 10.265176, 4.110388], [0.001141, 8.212687, 8.215959], [0.001141, 10.278086, 10.281358], [2.052868, 8.21229, 10.268448], [2.052868, 10.265176, 8.215562], [4.116057, 0.002503, 0.005775], [4.105754, 2.05423, 2.057502], [6.158341, 0.002503, 2.058964], [6.158341, 2.055692, 0.005775], [4.105358, 0.002503, 4.109991], [4.105161, 2.054313, 6.162975], [6.158341, 0.002503, 6.162975], [6.158341, 2.054313, 4.109795], [4.105358, 0.002503, 8.215959], [4.105754, 2.05423, 10.268448], [6.158341, 0.002503, 10.266987], [6.158341, 2.054313, 8.216155], [4.105358, 4.106719, 0.005775], [4.105161, 6.159703, 2.057584], [6.158341, 4.106523, 2.057584], [6.158341, 6.159703, 0.005775], [4.105365, 4.106727, 4.109999], [4.105039, 6.159703, 6.162975], [6.158341, 4.106401, 6.162975], [6.158341, 6.159703, 4.109673], [4.105365, 4.106727, 8.215952], [4.105161, 6.159703, 10.268366], [6.158341, 4.106523, 10.268366], [6.158341, 6.159703, 8.216278], [4.105358, 8.212687, 0.005775], [4.105754, 10.265176, 2.057502], [6.158341, 8.212883, 2.057584], [6.158341, 10.263715, 0.005775], [4.105365, 8.21268, 4.109999], [4.105161, 10.265094, 6.162975], [6.158341, 8.213006, 6.162975], [6.158341, 10.265094, 4.109795], [4.105365, 8.21268, 8.215952], [4.105754, 10.265176, 10.268448], [6.158341, 8.212883, 10.268366], [6.158341, 10.265094, 8.216155], [8.200626, 0.002503, 0.005775], [8.210929, 2.05423, 2.057502], [10.276724, 0.002503, 2.044592], [10.276724, 2.04132, 0.005775], [8.211325, 0.002503, 4.109991], [8.211522, 2.054313, 6.162975], [10.262353, 0.002503, 6.162975], [10.263815, 2.05423, 4.110388], [8.211325, 0.002503, 8.215959], [8.210929, 2.05423, 10.268448], [10.276724, 0.002503, 10.281358], [10.263815, 2.05423, 8.215562], [8.211325, 4.106719, 0.005775], [8.211522, 6.159703, 2.057584], [10.263815, 4.107116, 2.057502], [10.262353, 6.159703, 0.005775], [8.211318, 4.106727, 4.109999], [8.211644, 6.159703, 6.162975], [10.263732, 4.106523, 6.162975], [10.263732, 6.159703, 4.109795], [8.211318, 4.106727, 8.215952], [8.211522, 6.159703, 10.268366], [10.263815, 4.107116, 10.268448], [10.263732, 6.159703, 8.216155], [8.211325, 8.212687, 0.005775], [8.210929, 10.265176, 2.057502], [10.263815, 8.21229, 2.057502], [10.276724, 10.278086, 0.005775], [8.211318, 8.21268, 4.109999], [8.211522, 10.265094, 6.162975], [10.263732, 8.212883, 6.162975], [10.263815, 10.265176, 4.110388], [8.211318, 8.21268, 8.215952], [8.210929, 10.265176, 10.268448], [10.263815, 8.21229, 10.268448], [10.263815, 10.265176, 8.215562]]}, "relaxed_by_dft_angstrom": {"symbols": ["Ta", "Ag", "Ag", "Ag", "Ag", "Ag", "Ag", "Ag", "Ag", "Ag", "Ag", "Ag", "Ag", "Ag", "Ag", "Ag", "Ag", "Ag", "Ag", "Ag", "Ag", "Ag", "Ag", "Ag", "Ag", "Ag", "Ag", "Ag", "Ag", "Ag", "Ag", "Ag", "Ag", "Ag", "Ag", "Ag", "Ag", "Ag", "Ag", "Ag", "Ag", "Ag", "Ag", "Ag", "Ag", "Ag", "Ag", "Ag", "Ag", "Ag", "Ag", "Ag", "Ag", "Ag", "Ag", "Ag", "Ag", "Ag", "Ag", "Ag", "Ag", "Ag", "Ag", "Ag", "Ag", "Ag", "Ag", "Ag", "Ag", "Ag", "Ag", "Ag", "Ag", "Ag", "Ag", "Ag", "Ag", "Ag", "Ag", "Ag", "Ag", "Ag", "Ag", "Ag", "Ag", "Ag", "Ag", "Ag", "Ag", "Ag", "Ag", "Ag", "Ag", "Ag", "Ag", "Ag", "Ag", "Ag", "Ag", "Ag", "Ag", "Ag", "Ag", "Ag", "Ag", "Ag", "Ag", "Ag"], "cell": [[12.3144, 0.0, 0.0], [0.0, 12.3144, 0.0], [0.0, 0.0, 12.3144]], "positions": [[0.001141, 0.002503, 0.005775], [0.001141, 2.04132, 2.044592], [2.039959, 0.002503, 2.044592], [2.039959, 2.04132, 0.005775], [0.001141, 0.002503, 4.120691], [0.001141, 2.055692, 6.162975], [2.05433, 0.002503, 6.162975], [2.052868, 2.05423, 4.110388], [0.001141, 0.002503, 8.20526], [0.001141, 2.04132, 10.281358], [2.039959, 0.002503, 10.281358], [2.052868, 2.05423, 8.215562], [0.001141, 4.117419, 0.005775], [0.001141, 6.159703, 2.058964], [2.052868, 4.107116, 2.057502], [2.05433, 6.159703, 0.005775], [0.001141, 4.106719, 4.109991], [0.001141, 6.159703, 6.162975], [2.052951, 4.106523, 6.162975], [2.052951, 6.159703, 4.109795], [0.001141, 4.106719, 8.215959], [0.001141, 6.159703, 10.266987], [2.052868, 4.107116, 10.268448], [2.052951, 6.159703, 8.216155], [0.001141, 8.201988, 0.005775], [0.001141, 10.278086, 2.044592], [2.052868, 8.21229, 2.057502], [2.039959, 10.278086, 0.005775], [0.001141, 8.212687, 4.109991], [0.001141, 10.263715, 6.162975], [2.052951, 8.212883, 6.162975], [2.052868, 10.265176, 4.110388], [0.001141, 8.212687, 8.215959], [0.001141, 10.278086, 10.281358], [2.052868, 8.21229, 10.268448], [2.052868, 10.265176, 8.215562], [4.116057, 0.002503, 0.005775], [4.105754, 2.05423, 2.057502], [6.158341, 0.002503, 2.058964], [6.158341, 2.055692, 0.005775], [4.105357, 0.002503, 4.109991], [4.105161, 2.054312, 6.162975], [6.158341, 0.002503, 6.162975], [6.158341, 2.054312, 4.109795], [4.105357, 0.002503, 8.215959], [4.105754, 2.05423, 10.268448], [6.158341, 0.002503, 10.266987], [6.158341, 2.054312, 8.216155], [4.105357, 4.106719, 0.005775], [4.105161, 6.159703, 2.057584], [6.158341, 4.106523, 2.057584], [6.158341, 6.159703, 0.005775], [4.105365, 4.106727, 4.109999], [4.105039, 6.159703, 6.162975], [6.158341, 4.106401, 6.162975], [6.158341, 6.159703, 4.109673], [4.105365, 4.106727, 8.215952], [4.105161, 6.159703, 10.268366], [6.158341, 4.106523, 10.268366], [6.158341, 6.159703, 8.216278], [4.105357, 8.212687, 0.005775], [4.105754, 10.265176, 2.057502], [6.158341, 8.212883, 2.057584], [6.158341, 10.263715, 0.005775], [4.105365, 8.21268, 4.109999], [4.105161, 10.265094, 6.162975], [6.158341, 8.213006, 6.162975], [6.158341, 10.265094, 4.109795], [4.105365, 8.21268, 8.215952], [4.105754, 10.265176, 10.268448], [6.158341, 8.212883, 10.268366], [6.158341, 10.265094, 8.216155], [8.200626, 0.002503, 0.005775], [8.210928, 2.05423, 2.057502], [10.276724, 0.002503, 2.044592], [10.276724, 2.04132, 0.005775], [8.211325, 0.002503, 4.109991], [8.211521, 2.054312, 6.162975], [10.262353, 0.002503, 6.162975], [10.263814, 2.05423, 4.110388], [8.211325, 0.002503, 8.215959], [8.210928, 2.05423, 10.268448], [10.276724, 0.002503, 10.281358], [10.263814, 2.05423, 8.215562], [8.211325, 4.106719, 0.005775], [8.211521, 6.159703, 2.057584], [10.263814, 4.107116, 2.057502], [10.262353, 6.159703, 0.005775], [8.211318, 4.106727, 4.109999], [8.211644, 6.159703, 6.162975], [10.263732, 4.106523, 6.162975], [10.263732, 6.159703, 4.109795], [8.211318, 4.106727, 8.215952], [8.211521, 6.159703, 10.268366], [10.263814, 4.107116, 10.268448], [10.263732, 6.159703, 8.216155], [8.211325, 8.212687, 0.005775], [8.210928, 10.265176, 2.057502], [10.263814, 8.21229, 2.057502], [10.276724, 10.278086, 0.005775], [8.211318, 8.21268, 4.109999], [8.211521, 10.265094, 6.162975], [10.263732, 8.212883, 6.162975], [10.263814, 10.265176, 4.110388], [8.211318, 8.21268, 8.215952], [8.210928, 10.265176, 10.268448], [10.263814, 8.21229, 10.268448], [10.263814, 10.265176, 8.215562]]}}, {"cell": "close-packed stack, pure, with no fault", "dft_version": "0.2.0", "k_mesh": [15, 15, 5], "energy_eV": -182494.56517566176, "stress_GPa": [[0.1023, 0.0, 0.0], [0.0, 0.1023, 0.0], [0.0, 0.0, -0.0302]], "total_site_moment_bohr_magnetons": 0.0, "start_made_by": "the ideal lattice", "start_angstrom": {"symbols": ["Ag", "Ag", "Ag", "Ag", "Ag", "Ag", "Ag", "Ag", "Ag", "Ag", "Ag", "Ag", "Ag", "Ag", "Ag", "Ag", "Ag", "Ag", "Ag", "Ag", "Ag", "Ag", "Ag", "Ag"], "cell": [[5.805347, -0.0, 0.0], [2.902673, 5.027578, 0.0], [0.0, 0.0, 14.220137]], "positions": [[0.0, 0.0, 0.0], [1.451337, 2.513789, 0.0], [2.902673, -0.0, 0.0], [4.35401, 2.513789, 0.0], [1.451337, 0.83793, 2.370023], [2.902673, 3.351718, 2.370023], [4.35401, 0.83793, 2.370023], [5.805347, 3.351718, 2.370023], [2.902673, 1.675859, 4.740046], [4.35401, 4.189648, 4.740046], [5.805347, 1.675859, 4.740046], [7.256683, 4.189648, 4.740046], [4.35401, 2.513789, 7.110069], [2.902673, 0.0, 7.110069], [1.451337, 2.513789, 7.110069], [-0.0, 0.0, 7.110069], [5.805347, 3.351718, 9.480091], [4.35401, 0.83793, 9.480091], [2.902673, 3.351718, 9.480091], [1.451337, 0.83793, 9.480091], [7.256683, 4.189648, 11.850114], [5.805347, 1.675859, 11.850114], [4.35401, 4.189648, 11.850114], [2.902673, 1.675859, 11.850114]]}, "relaxed_by_dft_angstrom": {"symbols": ["Ag", "Ag", "Ag", "Ag", "Ag", "Ag", "Ag", "Ag", "Ag", "Ag", "Ag", "Ag", "Ag", "Ag", "Ag", "Ag", "Ag", "Ag", "Ag", "Ag", "Ag", "Ag", "Ag", "Ag"], "cell": [[5.805347, 0.0, 0.0], [2.902673, 5.027578, 0.0], [0.0, 0.0, 14.220137]], "positions": [[-0.0, -0.0, 0.0], [1.451336, 2.513789, 0.0], [2.902674, -0.0, 0.0], [4.35401, 2.513789, 0.0], [1.451337, 0.837929, 2.370023], [2.902673, 3.351718, 2.370023], [4.35401, 0.837929, 2.370023], [5.805347, 3.351718, 2.370023], [2.902673, 1.675859, 4.740046], [4.35401, 4.189648, 4.740046], [5.805347, 1.675859, 4.740046], [7.256683, 4.189648, 4.740046], [4.35401, 2.513789, 7.110069], [2.902674, -0.0, 7.110069], [1.451336, 2.513789, 7.110069], [-0.0, -0.0, 7.110069], [5.805347, 3.351718, 9.480091], [4.35401, 0.837929, 9.480091], [2.902673, 3.351718, 9.480091], [1.451337, 0.837929, 9.480091], [7.256683, 4.189648, 11.850114], [5.805347, 1.675859, 11.850114], [4.35401, 4.189648, 11.850114], [2.902673, 1.675859, 11.850114]]}}, {"cell": "close-packed stack, pure, with a fault", "dft_version": "0.2.0", "k_mesh": [15, 15, 5], "energy_eV": -182494.53199913597, "stress_GPa": [[0.1084, -0.0008, 0.0215], [-0.0008, 0.1075, -0.0124], [0.0215, -0.0124, -0.2204]], "total_site_moment_bohr_magnetons": 0.0, "start_made_by": "the ideal lattice", "start_angstrom": {"symbols": ["Ag", "Ag", "Ag", "Ag", "Ag", "Ag", "Ag", "Ag", "Ag", "Ag", "Ag", "Ag", "Ag", "Ag", "Ag", "Ag", "Ag", "Ag", "Ag", "Ag", "Ag", "Ag", "Ag", "Ag"], "cell": [[5.805347, -0.0, 0.0], [2.902673, 5.027578, 0.0], [-1.451337, 0.83793, 14.220137]], "positions": [[0.0, 0.0, 0.0], [1.451337, 2.513789, 0.0], [2.902673, -0.0, 0.0], [4.35401, 2.513789, 0.0], [1.451337, 0.83793, 2.370023], [2.902673, 3.351718, 2.370023], [4.35401, 0.83793, 2.370023], [5.805347, 3.351718, 2.370023], [2.902673, 1.675859, 4.740046], [4.35401, 4.189648, 4.740046], [5.805347, 1.675859, 4.740046], [7.256683, 4.189648, 4.740046], [4.35401, 2.513789, 7.110069], [5.805347, 5.027578, 7.110069], [1.451337, 2.513789, 7.110069], [2.902673, 5.027578, 7.110069], [5.805347, 3.351718, 9.480091], [4.35401, 0.83793, 9.480091], [2.902673, 3.351718, 9.480091], [1.451337, 0.83793, 9.480091], [1.451337, 4.189648, 11.850114], [0.0, 1.675859, 11.850114], [4.35401, 4.189648, 11.850114], [2.902673, 1.675859, 11.850114]]}, "relaxed_by_dft_angstrom": {"symbols": ["Ag", "Ag", "Ag", "Ag", "Ag", "Ag", "Ag", "Ag", "Ag", "Ag", "Ag", "Ag", "Ag", "Ag", "Ag", "Ag", "Ag", "Ag", "Ag", "Ag", "Ag", "Ag", "Ag", "Ag"], "cell": [[5.805347, 0.0, 0.0], [2.902673, 5.027578, 0.0], [-1.451337, 0.83793, 14.220137]], "positions": [[-0.00011, 6.3e-05, 0.003446], [1.451227, 2.513852, 0.003446], [2.902564, 6.3e-05, 0.003446], [4.3539, 2.513852, 0.003446], [1.451288, 0.837958, 2.375123], [2.902624, 3.351747, 2.375123], [4.353961, 0.837958, 2.375123], [5.805298, 3.351747, 2.375123], [2.902654, 1.67587, 4.741737], [4.353991, 4.189659, 4.741737], [5.805328, 1.67587, 4.741737], [7.256664, 4.189659, 4.741737], [4.354029, 2.513778, 7.108378], [5.805366, 5.027567, 7.108378], [1.451356, 2.513778, 7.108378], [2.902692, 5.027567, 7.108378], [5.805396, 3.35169, 9.474992], [4.354059, 0.837901, 9.474992], [2.902722, 3.35169, 9.474992], [1.451386, 0.837901, 9.474992], [1.451446, 4.189585, 11.846668], [0.00011, 1.675796, 11.846668], [4.35412, 4.189585, 11.846668], [2.902783, 1.675796, 11.846668]]}}, {"cell": "close-packed stack, one Ta, with no fault", "dft_version": "0.2.0", "k_mesh": [11, 11, 4], "energy_eV": -184832.29563184595, "stress_GPa": [[-0.4435, -0.0, 0.0], [-0.0, -0.4435, -0.0], [0.0, -0.0, -0.2433]], "total_site_moment_bohr_magnetons": 1.62, "start_made_by": "the ideal lattice", "start_angstrom": {"symbols": ["Ta", "Ag", "Ag", "Ag", "Ag", "Ag", "Ag", "Ag", "Ag", "Ag", "Ag", "Ag", "Ag", "Ag", "Ag", "Ag", "Ag", "Ag", "Ag", "Ag", "Ag", "Ag", "Ag", "Ag"], "cell": [[5.805347, -0.0, 0.0], [2.902673, 5.027578, 0.0], [0.0, 0.0, 14.220137]], "positions": [[0.0, 0.0, 0.0], [1.451337, 2.513789, 0.0], [2.902673, -0.0, 0.0], [4.35401, 2.513789, 0.0], [1.451337, 0.83793, 2.370023], [2.902673, 3.351718, 2.370023], [4.35401, 0.83793, 2.370023], [5.805347, 3.351718, 2.370023], [2.902673, 1.675859, 4.740046], [4.35401, 4.189648, 4.740046], [5.805347, 1.675859, 4.740046], [7.256683, 4.189648, 4.740046], [4.35401, 2.513789, 7.110069], [2.902673, 0.0, 7.110069], [1.451337, 2.513789, 7.110069], [-0.0, 0.0, 7.110069], [5.805347, 3.351718, 9.480091], [4.35401, 0.83793, 9.480091], [2.902673, 3.351718, 9.480091], [1.451337, 0.83793, 9.480091], [7.256683, 4.189648, 11.850114], [5.805347, 1.675859, 11.850114], [4.35401, 4.189648, 11.850114], [2.902673, 1.675859, 11.850114]]}, "relaxed_by_dft_angstrom": {"symbols": ["Ta", "Ag", "Ag", "Ag", "Ag", "Ag", "Ag", "Ag", "Ag", "Ag", "Ag", "Ag", "Ag", "Ag", "Ag", "Ag", "Ag", "Ag", "Ag", "Ag", "Ag", "Ag", "Ag", "Ag"], "cell": [[5.805347, 0.0, 0.0], [2.902673, 5.027578, 0.0], [0.0, 0.0, 14.220137]], "positions": [[-0.0, -0.0, 0.0], [1.451336, 2.513789, 0.0], [2.902674, -0.0, 0.0], [4.35401, 2.513789, 0.0], [1.446597, 0.835193, 2.366303], [2.902673, 3.357192, 2.366303], [4.35875, 0.835193, 2.366303], [5.805347, 3.351718, 2.36768], [2.902673, 1.675859, 4.745284], [4.356288, 4.188333, 4.740661], [5.805347, 1.67849, 4.740661], [7.254405, 4.188333, 4.740661], [4.35401, 2.513789, 7.110069], [2.902674, -0.0, 7.110069], [1.451336, 2.513789, 7.110069], [-0.0, -0.0, 7.110069], [5.805347, 3.351718, 9.474854], [4.351732, 0.839245, 9.479477], [2.902673, 3.349088, 9.479477], [1.453615, 0.839245, 9.479477], [7.261423, 4.192385, 11.853834], [5.805347, 1.670386, 11.853834], [4.34927, 4.192385, 11.853834], [2.902673, 1.675859, 11.852457]]}}, {"cell": "close-packed stack, one Ta in layer 1 from a fault", "dft_version": "0.2.0", "k_mesh": [11, 11, 4], "energy_eV": -184832.26128782553, "stress_GPa": [[-0.4731, 0.0122, -0.0514], [0.0122, -0.4589, 0.0297], [-0.0514, 0.0297, -0.2294]], "total_site_moment_bohr_magnetons": 1.51, "start_made_by": "the ideal lattice", "start_angstrom": {"symbols": ["Ta", "Ag", "Ag", "Ag", "Ag", "Ag", "Ag", "Ag", "Ag", "Ag", "Ag", "Ag", "Ag", "Ag", "Ag", "Ag", "Ag", "Ag", "Ag", "Ag", "Ag", "Ag", "Ag", "Ag"], "cell": [[5.805347, -0.0, 0.0], [2.902673, 5.027578, 0.0], [-1.451337, 0.83793, 14.220137]], "positions": [[0.0, 0.0, 0.0], [1.451337, 2.513789, 0.0], [2.902673, -0.0, 0.0], [4.35401, 2.513789, 0.0], [1.451337, 0.83793, 2.370023], [2.902673, 3.351718, 2.370023], [4.35401, 0.83793, 2.370023], [5.805347, 3.351718, 2.370023], [2.902673, 1.675859, 4.740046], [4.35401, 4.189648, 4.740046], [5.805347, 1.675859, 4.740046], [7.256683, 4.189648, 4.740046], [4.35401, 2.513789, 7.110069], [5.805347, 5.027578, 7.110069], [1.451337, 2.513789, 7.110069], [2.902673, 5.027578, 7.110069], [5.805347, 3.351718, 9.480091], [4.35401, 0.83793, 9.480091], [2.902673, 3.351718, 9.480091], [1.451337, 0.83793, 9.480091], [1.451337, 4.189648, 11.850114], [0.0, 1.675859, 11.850114], [4.35401, 4.189648, 11.850114], [2.902673, 1.675859, 11.850114]]}, "relaxed_by_dft_angstrom": {"symbols": ["Ta", "Ag", "Ag", "Ag", "Ag", "Ag", "Ag", "Ag", "Ag", "Ag", "Ag", "Ag", "Ag", "Ag", "Ag", "Ag", "Ag", "Ag", "Ag", "Ag", "Ag", "Ag", "Ag", "Ag"], "cell": [[5.805347, 0.0, 0.0], [2.902673, 5.027578, 0.0], [-1.451337, 0.83793, 14.220137]], "positions": [[-0.001257, 0.000725, -0.002313], [1.465355, 2.505695, 0.002671], [2.90163, 0.016797, 0.00551], [4.338941, 2.506294, 0.00551], [1.442678, 0.836005, 2.372913], [2.900011, 3.36018, 2.372913], [4.356676, 0.83639, 2.376013], [5.802862, 3.353153, 2.357389], [2.899373, 1.677765, 4.750914], [4.356663, 4.188116, 4.746423], [5.805574, 1.680569, 4.737476], [7.252718, 4.187097, 4.737476], [4.356512, 2.511708, 7.109833], [5.808399, 5.026451, 7.109833], [1.449087, 2.515088, 7.104686], [2.900239, 5.028983, 7.109366], [5.806806, 3.350876, 9.475138], [4.354991, 0.837363, 9.481855], [2.903147, 3.348602, 9.469777], [1.454273, 0.839077, 9.469777], [1.455304, 4.193094, 11.847709], [-0.001, 1.670701, 11.847709], [4.356795, 4.18804, 11.862202], [2.909076, 1.672163, 11.85059]]}}, {"cell": "close-packed stack, one Ta in layer 2 from a fault", "dft_version": "0.2.0", "k_mesh": [11, 11, 4], "energy_eV": -184832.260515291, "stress_GPa": [[-0.512, 0.02, -0.0549], [0.02, -0.489, 0.0317], [-0.0549, 0.0317, -0.2136]], "total_site_moment_bohr_magnetons": 1.5, "start_made_by": "the ideal lattice", "start_angstrom": {"symbols": ["Ag", "Ag", "Ag", "Ag", "Ta", "Ag", "Ag", "Ag", "Ag", "Ag", "Ag", "Ag", "Ag", "Ag", "Ag", "Ag", "Ag", "Ag", "Ag", "Ag", "Ag", "Ag", "Ag", "Ag"], "cell": [[5.805347, -0.0, 0.0], [2.902673, 5.027578, 0.0], [-1.451337, 0.83793, 14.220137]], "positions": [[0.0, 0.0, 0.0], [1.451337, 2.513789, 0.0], [2.902673, -0.0, 0.0], [4.35401, 2.513789, 0.0], [1.451337, 0.83793, 2.370023], [2.902673, 3.351718, 2.370023], [4.35401, 0.83793, 2.370023], [5.805347, 3.351718, 2.370023], [2.902673, 1.675859, 4.740046], [4.35401, 4.189648, 4.740046], [5.805347, 1.675859, 4.740046], [7.256683, 4.189648, 4.740046], [4.35401, 2.513789, 7.110069], [5.805347, 5.027578, 7.110069], [1.451337, 2.513789, 7.110069], [2.902673, 5.027578, 7.110069], [5.805347, 3.351718, 9.480091], [4.35401, 0.83793, 9.480091], [2.902673, 3.351718, 9.480091], [1.451337, 0.83793, 9.480091], [1.451337, 4.189648, 11.850114], [0.0, 1.675859, 11.850114], [4.35401, 4.189648, 11.850114], [2.902673, 1.675859, 11.850114]]}, "relaxed_by_dft_angstrom": {"symbols": ["Ag", "Ag", "Ag", "Ag", "Ta", "Ag", "Ag", "Ag", "Ag", "Ag", "Ag", "Ag", "Ag", "Ag", "Ag", "Ag", "Ag", "Ag", "Ag", "Ag", "Ag", "Ag", "Ag", "Ag"], "cell": [[5.805347, 0.0, 0.0], [2.902673, 5.027578, 0.0], [-1.451337, 0.83793, 14.220137]], "positions": [[0.001401, 0.004088, 0.010769], [1.448497, 2.510531, 0.010769], [2.896726, 0.003434, 0.006054], [4.353373, 2.514157, 0.00199], [1.450542, 0.838388, 2.37106], [2.902136, 3.352029, 2.375883], [4.353041, 0.838453, 2.375554], [5.804409, 3.352296, 2.375554], [2.898095, 1.671212, 4.735511], [4.355745, 4.195937, 4.735511], [5.810587, 1.672834, 4.738038], [7.254865, 4.190698, 4.741345], [4.352413, 2.514711, 7.112516], [5.808099, 5.025988, 7.119293], [1.454214, 2.515639, 7.103955], [2.90251, 5.024161, 7.103955], [5.808327, 3.346406, 9.47262], [4.360101, 0.838005, 9.47262], [2.900939, 3.35272, 9.478892], [1.447516, 0.840135, 9.475152], [1.449583, 4.190661, 11.845787], [0.000365, 1.675649, 11.855179], [4.356376, 4.188336, 11.841682], [2.904993, 1.674466, 11.841682]]}}, {"cell": "close-packed stack, one Ta in layer 3 from a fault", "dft_version": "0.2.0", "k_mesh": [11, 11, 4], "energy_eV": -184832.26835619778, "stress_GPa": [[-0.5133, 0.0179, -0.0564], [0.0179, -0.4926, 0.0326], [-0.0564, 0.0326, -0.1966]], "total_site_moment_bohr_magnetons": 1.49, "start_made_by": "the ideal lattice", "start_angstrom": {"symbols": ["Ag", "Ag", "Ag", "Ag", "Ag", "Ag", "Ag", "Ag", "Ta", "Ag", "Ag", "Ag", "Ag", "Ag", "Ag", "Ag", "Ag", "Ag", "Ag", "Ag", "Ag", "Ag", "Ag", "Ag"], "cell": [[5.805347, -0.0, 0.0], [2.902673, 5.027578, 0.0], [-1.451337, 0.83793, 14.220137]], "positions": [[0.0, 0.0, 0.0], [1.451337, 2.513789, 0.0], [2.902673, -0.0, 0.0], [4.35401, 2.513789, 0.0], [1.451337, 0.83793, 2.370023], [2.902673, 3.351718, 2.370023], [4.35401, 0.83793, 2.370023], [5.805347, 3.351718, 2.370023], [2.902673, 1.675859, 4.740046], [4.35401, 4.189648, 4.740046], [5.805347, 1.675859, 4.740046], [7.256683, 4.189648, 4.740046], [4.35401, 2.513789, 7.110069], [5.805347, 5.027578, 7.110069], [1.451337, 2.513789, 7.110069], [2.902673, 5.027578, 7.110069], [5.805347, 3.351718, 9.480091], [4.35401, 0.83793, 9.480091], [2.902673, 3.351718, 9.480091], [1.451337, 0.83793, 9.480091], [1.451337, 4.189648, 11.850114], [0.0, 1.675859, 11.850114], [4.35401, 4.189648, 11.850114], [2.902673, 1.675859, 11.850114]]}, "relaxed_by_dft_angstrom": {"symbols": ["Ag", "Ag", "Ag", "Ag", "Ag", "Ag", "Ag", "Ag", "Ta", "Ag", "Ag", "Ag", "Ag", "Ag", "Ag", "Ag", "Ag", "Ag", "Ag", "Ag", "Ag", "Ag", "Ag", "Ag"], "cell": [[5.805347, 0.0, 0.0], [2.902673, 5.027578, 0.0], [-1.451337, 0.83793, 14.220137]], "positions": [[4.8e-05, -2.8e-05, -0.001862], [1.447989, 2.515722, -0.004662], [2.899805, -0.000792, 0.007388], [4.353261, 2.516669, 0.007388], [1.454201, 0.842577, 2.380765], [2.900081, 3.346915, 2.380765], [4.348129, 0.841325, 2.377741], [5.805961, 3.351364, 2.37539], [2.90246, 1.675982, 4.741432], [4.3539, 4.189712, 4.74167], [5.805077, 1.676007, 4.741432], [7.25642, 4.189808, 4.741432], [4.350318, 2.509012, 7.102813], [5.807637, 5.033163, 7.102813], [1.45683, 2.510617, 7.105096], [2.90128, 5.028382, 7.107568], [5.804495, 3.352211, 9.479363], [4.357299, 0.836031, 9.486448], [2.905688, 3.353026, 9.470568], [1.451712, 0.834665, 9.470568], [1.454599, 4.184779, 11.845163], [0.005848, 1.675469, 11.845163], [4.352487, 4.190528, 11.847138], [2.899328, 1.677791, 11.84979]]}}], "run_times": ["r²SCAN equation of state in the DFT code (1 atoms): 14 s on 16 vCPUs (Intel Xeon).", "vibrations with the learned potential PET-OMat (108 atoms): 63 s on 16 vCPUs (Intel Xeon).", "search for sites, and vibrations, with the learned potential PET-OMat (108 atoms): 97 s on 16 vCPUs (AMD EPYC).", "r²SCAN relaxation, 3 runs (24 to 108 atoms): 33 to 119 s each on 16 vCPUs (AMD EPYC).", "r²SCAN relaxation, 5 runs (24 to 108 atoms): 87 to 537 s each on 60 vCPUs (AMD EPYC).", "search for states of lower symmetry with the learned potential PET-OMat (24 atoms): 16 s on 16 vCPUs (AMD EPYC)."]}